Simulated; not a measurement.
{"formula": "V3P", "space_group": "P4_2/n", "property": "electric field gradients and quadrupole couplings", "method": {"name": "r²SCAN", "program": "dft", "known_error": "In our tests on 74 crystals, 83 quadrupole couplings of various elements lay typically 10% from the measured ones, and within 25% four times in five, though small ones can be far off."}, "notes": ["The gradients are for atoms at rest. Vzz is the tensor's principal value of largest size. A coupling is the size of eQVzz/h, for the isotope's tabulated quadrupole moment Q (Stone, IAEA, INDC(NDS)-0833, 2021). A site's number counts its element's sites in the structure's order."], "caution": "Some of these results are doubtful; see the notes after them.", "values": {"sites": {"V1": {"Vzz_1e21_V_per_m2": -2.82, "asymmetry": 0.54, "Vzz_axis": "at 73° to its shortest bond (to P)", "isotope": "51V", "quadrupole_coupling_size_MHz": 3.54, "highest_NQR_line_MHz": 0.736}, "V2": {"Vzz_1e21_V_per_m2": -4.53, "asymmetry": 0.84, "Vzz_axis": "at 50° to its shortest bond (to P)", "isotope": "51V", "quadrupole_coupling_size_MHz": 5.69, "highest_NQR_line_MHz": 1.13}, "V3": {"Vzz_1e21_V_per_m2": 1.39, "asymmetry": 0.24, "Vzz_axis": "at right angles to c", "isotope": "51V", "quadrupole_coupling_size_MHz": 1.75, "highest_NQR_line_MHz": 0.373}, "P": {"Vzz_1e21_V_per_m2": 2.67, "asymmetry": 0.46}}}, "structure": {"origin_choice": 2, "cell": {"a": 9.289, "c": 4.722}, "sites": [["V", "8g", 0.0342, 0.5555, 0.2397], ["V", "8g", 0.1023, 0.2388, 0.0142], ["V", "8g", 0.1581, 0.6673, 0.73], ["P", "8g", 0.042, 0.2282, 0.5169]], "relaxed_in": "r²SCAN", "starting_structure": "a calculated one from the Materials Project"}, "ground_state": {"method": "r²SCAN", "program": "dft", "energy_above_hull_meV_per_atom": 0, "magnetic_order": "none"}, "notes_on_the_results": {"notes": ["By Löwdin's projections, V1's d orbitals hold 4.05 electrons, and dxy + dx²−y² − (dxz + dyz)/2 − dz² is −0.08, with z along the axis of Vzz; V2's d orbitals hold 4.11 electrons, and dxy + dx²−y² − (dxz + dyz)/2 − dz² is −0.15, with z along the axis of Vzz; V3's d orbitals hold 4.04 electrons, and dxy + dx²−y² − (dxz + dyz)/2 − dz² is 0.00, with z along the axis of Vzz. These counts move charge from anions to cations, so they compare only between sites with like neighbours, and to about 0.03 electron. A positive imbalance makes Vzz more positive, but uneven p orbitals, which aren't counted, often outweigh it.", "At P, a coarser mesh of k-points may change the gradient by up to a quarter, or by 0.04 × 10²¹ V/m² where it is small.", "Where the asymmetry is near 1, Vzz's sign and axis say little."]}, "run_times": {"this_property": ["r²SCAN single point with electric field gradients, 2 runs (32 atoms): 23 s (252 k-points) and 23 s (160 k-points) on 16 vCPUs (AMD EPYC).", "r²SCAN single point (32 atoms, 216 k-points): 54 s on 16 vCPUs (AMD EPYC).", "Together these used 27 vCPU-minutes."]}}